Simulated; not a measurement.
{"formula": "Ta4Fe3", "space_group": "P6/mmm", "property": "electric field gradients and quadrupole couplings", "method": {"name": "r²SCAN", "program": "dft", "known_error": "In our tests on 74 crystals, none a known magnet or with a U, 83 quadrupole couplings lay typically 10% from the measured ones, but small ones can be far off, and in four salts with nearly degenerate d orbitals Fe's Mössbauer splittings were mostly 1.6 to 3 times too large."}, "notes": ["The gradients are for atoms at rest. Vzz is the tensor's principal value of largest size. A coupling is the size of eQVzz/h, for the isotope's tabulated quadrupole moment Q (Stone, IAEA, INDC(NDS)-0833, 2021). A site's number counts its element's sites in the structure's order.", "Spin–orbit coupling is left out, which can move the gradients at and beside Ta. In our tests it moved some heavy elements' by next to nothing, and Bi's in Bi₂Se₃ by over half.", "The gradients are those of the magnetic state, whose order, uneven filling of the orbitals or slight distortion can give a site a gradient or an asymmetry that the structure's symmetry forbids. Where it makes a site's atoms differ, the largest is given. An NQR line leaves out the hyperfine field of that order, which would split it.", "The remaining notes are on the crystal's structure and ground state.", "r²SCAN puts the magnetic metals Cr, Fe and Co too low in energy beside many of their compounds, so one that has been made can seem unstable, most of all where that element is among its competing phases.", "r²SCAN can give a metal moments that are too large, or that the real one lacks, and can choose the wrong order."], "caution": "Some of these results are doubtful; see the notes after them.", "values": {"sites": {"Ta1": {"Vzz_1e21_V_per_m2": -5.88, "asymmetry": 0.0, "Vzz_axis": "along c", "isotope": "181Ta", "quadrupole_coupling_size_MHz": 451, "highest_NQR_line_MHz": 96.5}, "Ta2": {"Vzz_1e21_V_per_m2": 20.8, "asymmetry": 0.0, "Vzz_axis": "along c (towards a neighbouring Ta)", "isotope": "181Ta", "quadrupole_coupling_size_MHz": 1592, "highest_NQR_line_MHz": 341}, "Fe": {"Vzz_1e21_V_per_m2": -0.82, "asymmetry": 0.15}}}, "structure": {"cell": {"a": 4.879, "c": 5.085}, "sites": [["Ta", "2c", "1/3", "2/3", 0], ["Ta", "2e", 0, 0, 0.2481], ["Fe", "3g", 0.5, 0, 0.5]], "relaxed_in": "r²SCAN", "starting_structure": "a calculated one, made by putting other elements into a structure from the Materials Project or the Crystallography Open Database and relaxing it with the learned potential PET-OMat"}, "ground_state": {"method": "r²SCAN", "program": "dft", "energy_above_hull_meV_per_atom": 17, "magnetic_order": "ferromagnetic"}, "notes_on_the_results": {"notes": ["By Löwdin's projections, Ta1's d orbitals hold 4.11 electrons, and dxy + dx²−y² − (dxz + dyz)/2 − dz² is +0.04, with z along the axis of Vzz; Ta2's d orbitals hold 4.23 electrons, and dxy + dx²−y² − (dxz + dyz)/2 − dz² is −0.28, with z along the axis of Vzz. These counts move charge from anions to cations, so they compare only between sites with like neighbours, and to about 0.03 electron. A positive imbalance makes Vzz more positive, but uneven p orbitals, which aren't counted, often outweigh it.", "At Fe, a coarser mesh of k-points may change the gradient by up to a quarter, or by 0.04 × 10²¹ V/m² where it is small."]}, "run_times": {"this_property": ["r²SCAN single point with electric field gradients, 2 runs (7 atoms, spin-polarised): 28 s (13×13×13 k-mesh) and 64 s (4,624 k-points) on 16 vCPUs (AMD EPYC).", "r²SCAN single point (7 atoms, 10×10×10 k-mesh, spin-polarised): 45 s on 4 vCPUs (AMD EPYC).", "Together these used 28 vCPU-minutes."]}}